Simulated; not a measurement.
{"formula": "BaSb2O6", "space_group": "P-31m", "property": "Seebeck coefficient against doping and temperature", "of": {"carriers": "holes"}, "method": {"name": "Boltzmann equation at a constant relaxation time, on HSE06's bands with spin–orbit coupling, as our own script fitted them to its levels and r²SCAN's", "program": "The DFT code and BoltzTraP2 26.3.1"}, "notes": ["BoltzTraP2 interpolated the bands from 77 k-points that symmetry leaves distinct, and misses further points near the edges by about 3 meV.", "Each mass is that of one parabolic band with as many holes and the same conductivity or Seebeck coefficient.", "The values without an axis are for grains of all orientations side by side.", "While one sign of carrier conducts, the coefficient depends on how the relaxation time changes with energy, and not on its length. The second set of values has scattering in proportion to the density of states, which in doped crystals missed measurements by more, nearly always falling short, and sometimes had the wrong sign.", "Doping only moves the Fermi level in the static crystal's bands, which is crude at 10²¹ per cm³. Phonon drag and polarons are left out, and whether the crystal can be so doped or so heated isn't calculated.", "The remaining notes are on the crystal's structure and ground state.", "The gap in r²SCAN is typically 20 to 30% too narrow, by our tests."], "caution": "Some of these results are doubtful; see the notes after them.", "values": {"net_doping_per_cm3": [1e+18, 1e+19, 1e+20, 1e+21], "seebeck_coefficient_microvolt_per_K": {"300 K": [800, 602, 404, 210], "600 K": [861, 663, 464, 266], "900 K": [896, 698, 500, 301]}, "seebeck_coefficient_with_scattering_by_density_of_states_microvolt_per_K": {"300 K": [749, 551, 354, 170], "600 K": [835, 637, 439, 243], "900 K": [882, 684, 486, 289]}, "seebeck_coefficient_by_axis_microvolt_per_K": {"a": {"300 K": [793, 594, 396, 202], "600 K": [856, 658, 460, 262], "900 K": [897, 698, 500, 302]}, "c": {"300 K": [812, 613, 415, 221], "600 K": [867, 668, 470, 271], "900 K": [896, 698, 499, 300]}}, "conductivity_over_relaxation_time_1e18_per_ohm_m_s": {"300 K": [0.0077, 0.077, 0.77, 7.2], "600 K": [0.0053, 0.053, 0.52, 5.0], "900 K": [0.004, 0.04, 0.4, 3.9]}, "conductivity_over_relaxation_time_by_axis_1e18_per_ohm_m_s": {"a": {"300 K": [0.0068, 0.068, 0.68, 6.2], "600 K": [0.0044, 0.044, 0.44, 4.2], "900 K": [0.0033, 0.033, 0.33, 3.2]}, "c": {"300 K": [0.0095, 0.095, 0.95, 9.1], "600 K": [0.007, 0.07, 0.7, 6.8], "900 K": [0.0054, 0.054, 0.54, 5.3]}}, "fermi_level_below_the_valence_band_top_eV": {"300 K": [-0.18, -0.12, -0.06, 0.0], "600 K": [-0.42, -0.3, -0.18, -0.06], "900 K": [-0.68, -0.5, -0.32, -0.14]}, "conductivity_mass_in_electron_masses": {"300 K": [3.6, 3.7, 3.7, 3.9], "600 K": [5.3, 5.4, 5.4, 5.6], "900 K": [7.0, 7.0, 7.0, 7.2]}, "seebeck_mass_in_electron_masses": {"300 K": [11, 11, 11, 10], "600 K": [8.6, 8.6, 8.6, 8.4], "900 K": [7.5, 7.5, 7.5, 7.4]}, "highest_power_factor_over_relaxation_time_1e10_W_per_m_K2_s": {"300 K": 32, "600 K": 36, "900 K": 35}, "doping_at_that_power_factor_per_cm3": {"300 K": 1e+21, "600 K": 1e+21, "900 K": 1e+21}, "seebeck_coefficient_at_that_power_factor_microvolt_per_K": {"300 K": 210, "600 K": 266, "900 K": 301}, "gap_of_these_bands_eV": 4.83}, "structure": {"cell": {"a": 5.323, "c": 5.808}, "sites": [["Ba", "1a", 0, 0, 0], ["Sb", "2d", "1/3", "2/3", 0.5], ["O", "6k", 0.3851, 0, 0.6928]], "relaxed_in": "r²SCAN", "starting_structure": "a measured one from the Crystallography Open Database"}, "ground_state": {"method": "r²SCAN", "program": "dft", "energy_above_hull_meV_per_atom": 0, "magnetic_order": "none"}, "notes_on_the_results": {"notes": ["The bands are r²SCAN's, corrected by a fit to HSE06's own levels at 41 k-points. Near the edges the fit misses a point that is left out of it by about 7 meV, on average.", "The bands have a gap of 4.83 eV, against a gap of 3.79 eV in r²SCAN with spin–orbit coupling.", "Within 0.3 eV of their top, the valence bands have maxima at a point near k = (0.3, −0.14, 0.17) (6 valleys), at a point near k = (0.14, 0.14, 0.1) (one valley, 0.08 eV lower), at L (3 valleys, 0.15 eV lower), at a point near k = (0.25, 0, 0) (one valley, 0.16 eV lower) and further off at other points. Here k is in the reciprocal axes of the conventional cell. Valleys with a barrier of under 15 meV between them count as one.", "The highest power factor is sought among the dopings of 10¹⁷ to 10²¹ per cm³ that give the coefficient the carriers' own sign, and leave the Fermi level within 0.5 eV of the gap. At 300, 600 and 900 K it is still rising at one of those limits.", "The remaining notes are on the crystal's structure and ground state.", "Learned potentials relaxed some other structures of this formula and put them higher, and DFT didn't calculate them, so one may still be lower."], "on_the_method": {"known_error": "In our only tests with gaps over 1 eV in r²SCAN, on three oxides and TiCoSb, whose gaps reach 2.2 eV, it fell short of all 14 measured coefficients, typically by a third."}}, "run_times": {"this_property": ["r²SCAN+SOC single point with band energies, 2 runs (9 atoms, 81 k-points): 9 s (bands at 44 k-points) and 11 s (bands at 57 k-points) on 16 vCPUs (AMD EPYC).", "r²SCAN+SOC single point with band energies, 3 runs (9 atoms, 81 k-points): from 13 s (bands at 9 k-points) to 18 s (bands at 10 k-points) on 4 vCPUs (AMD EPYC), summing to 48 s.", "Gaussian-process model of a hybrid's correction to the bands, 3 runs: 1 to 2 s each on 4 vCPUs (Intel Xeon), summing to 4 s.", "HSE06+SOC single point with band energies, 2 runs (9 atoms, 48 k-points, light settings): 77 s (bands at 18 k-points) and 78 s (bands at 14 k-points) on 16 vCPUs (AMD EPYC).", "BoltzTraP2, band interpolation and Boltzmann transport (9 atoms, 11 bands, 77 irreducible k-points): 10 s on 4 vCPUs (Intel Xeon).", "BoltzTraP2, band interpolation and search for valleys (9 atoms, 11 bands, 77 irreducible k-points): 4 s on 4 vCPUs (Intel Xeon).", "Together these used 51 vCPU-minutes."]}}